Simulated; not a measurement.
{"formula": "Ba2LaBiO6", "space_group": "P2_1/c", "property": "electric field gradients and quadrupole couplings", "method": {"name": "r²SCAN", "program": "dft", "known_error": "In our tests on 74 crystals, 83 quadrupole couplings of various elements lay typically 10% from the measured ones, and within 25% four times in five, though small ones can be far off."}, "notes": ["The gradients are for atoms at rest. Vzz is the tensor's principal value of largest size. A coupling is the size of eQVzz/h, for the isotope's tabulated quadrupole moment Q (Stone, IAEA, INDC(NDS)-0833, 2021, and for Bi arXiv:2503.19488). A site's number counts its element's sites in the structure's order. The gradients are calculated with harder PAW data than usual, which can change the gradients at elements other than Bi by about a tenth.", "Spin–orbit coupling is left out, which can move the gradients at and beside Bi. In our tests it moved some heavy elements' by next to nothing, and Bi's in Bi₂Se₃ by over half.", "The remaining notes are on the crystal's structure and ground state.", "The gap in r²SCAN is typically 20 to 30% too narrow, by our tests."], "caution": "Some of these results are doubtful; see the notes after them.", "structure": {"cell": {"a": 6.24, "b": 6.22, "c": 10.739, "beta": 125.11}, "sites": [["Ba", "4e", 0.2582, 0.0198, 0.7514], ["La", "2a", 0, 0, 0], ["Bi", "2d", 0.5, 0, 0.5], ["O", "4e", 0.1924, 0.0138, 0.2655], ["O", "4e", 0.2808, 0.7128, 0.039], ["O", "4e", 0.3314, 0.2379, 0.0401]], "relaxed_in": "r²SCAN", "starting_structure": "a calculated one from the Alexandria database"}, "values": {"sites": {"Ba": {"Vzz_1e21_V_per_m2": -7.36, "asymmetry": 0.16, "isotope": "137Ba", "quadrupole_coupling_size_MHz": 42.0, "highest_NQR_line_MHz": 21.1}, "La": {"Vzz_1e21_V_per_m2": -2.53, "asymmetry": 0.79, "isotope": "139La", "quadrupole_coupling_size_MHz": 12.6, "highest_NQR_line_MHz": 2.51}, "Bi": {"Vzz_1e21_V_per_m2": 1.71, "asymmetry": 0.92, "Vzz_axis": "at 54° to its shortest bond (to O)", "isotope": "209Bi", "quadrupole_coupling_size_MHz": 17.4, "highest_NQR_line_MHz": 2.69}, "O1": {"Vzz_1e21_V_per_m2": 8.0, "asymmetry": 0.18, "isotope": "17O", "quadrupole_coupling_size_MHz": 4.95, "highest_NQR_line_MHz": 1.48}, "O2": {"Vzz_1e21_V_per_m2": 7.79, "asymmetry": 0.15, "isotope": "17O", "quadrupole_coupling_size_MHz": 4.82, "highest_NQR_line_MHz": 1.44}, "O3": {"Vzz_1e21_V_per_m2": 7.78, "asymmetry": 0.17, "isotope": "17O", "quadrupole_coupling_size_MHz": 4.82, "highest_NQR_line_MHz": 1.44}}}, "ground_state": {"method": "r²SCAN", "program": "dft", "energy_above_hull_meV_per_atom": 0, "magnetic_order": "none"}, "notes_on_the_results": {"notes": ["By Löwdin's projections, Bi's p orbital along the axis of Vzz holds 0.57 electrons, and the two across it 0.57 each on average. These counts move charge from anions to cations, so they compare only between sites with like neighbours, and to about 0.03 electron. In our tests an imbalance of under 0.2 electron followed the gradient poorly.", "Where the asymmetry is near 1, Vzz's sign and axis say little."]}, "run_times": {"this_property": ["r²SCAN single point with electric field gradients (20 atoms, 120 k-points, 800 eV cutoff): 35 s on 16 vCPUs (AMD EPYC).", "r²SCAN single point (20 atoms, 120 k-points): 14 s on 16 vCPUs (AMD EPYC).", "Together these used 13 vCPU-minutes."]}}